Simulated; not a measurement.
{"formula": "RbCoRhSe3", "space_group": "P2_1/m", "property": "electric field gradients and quadrupole couplings", "method": {"name": "r²SCAN", "program": "dft", "known_error": "In our tests on 74 crystals, none a known magnet or with a U, 83 quadrupole couplings lay typically 10% from the measured ones, but small ones can be far off, and in four salts with nearly degenerate d orbitals Fe's Mössbauer splittings were mostly 1.6 to 3 times too large."}, "notes": ["The gradients are for atoms at rest. Vzz is the tensor's principal value of largest size. A coupling is the size of eQVzz/h, for the isotope's tabulated quadrupole moment Q (Stone, IAEA, INDC(NDS)-0833, 2021). A site's number counts its element's sites in the structure's order.", "The gradients are those of the magnetic state, whose order, uneven filling of the orbitals or slight distortion can give a site a gradient or an asymmetry that the structure's symmetry forbids. Where it makes a site's atoms differ, the largest is given. An NQR line leaves out the hyperfine field of that order, which would split it.", "The remaining notes are on the crystal's structure and ground state.", "r²SCAN's large moments can open a gap in a chalcogenide or pnictide of Fe, Co or Ni that is really a metal, as FeSe is, though a real gap may also be over twice as wide.", "r²SCAN can choose the wrong magnetic order, or give one to a crystal that really has none."], "caution": "Some of these results are doubtful; see the notes after them.", "values": {"sites": {"Rb": {"Vzz_1e21_V_per_m2": -4.19, "asymmetry": 0.73, "isotope": "87Rb", "quadrupole_coupling_size_MHz": 13.5, "highest_NQR_line_MHz": 7.35}, "Co": {"Vzz_1e21_V_per_m2": -4.14, "asymmetry": 0.71, "Vzz_axis": "at 74° to its shortest bond (to Se)", "isotope": "59Co", "quadrupole_coupling_size_MHz": 42.0, "highest_NQR_line_MHz": 8.52}, "Rh": {"Vzz_1e21_V_per_m2": 1.31, "asymmetry": 0.47}, "Se1": {"Vzz_1e21_V_per_m2": -10.9, "asymmetry": 0.49}, "Se2": {"Vzz_1e21_V_per_m2": -10.5, "asymmetry": 0.23}, "Se3": {"Vzz_1e21_V_per_m2": 9.14, "asymmetry": 0.87}}}, "structure": {"cell": {"a": 8.679, "b": 3.802, "c": 9.746, "beta": 115.28}, "sites": [["Rb", "2e", 0.2341, 0.25, 0.255], ["Co", "2e", 0.0826, 0.25, 0.5983], ["Rh", "2e", 0.6729, 0.25, 0.1526], ["Se", "2e", 0.1327, 0.25, 0.8561], ["Se", "2e", 0.525, 0.25, 0.8723], ["Se", "2e", 0.7718, 0.25, 0.4436]], "relaxed_in": "r²SCAN", "starting_structure": "a calculated one from the Alexandria database"}, "ground_state": {"method": "r²SCAN", "program": "dft", "energy_above_hull_meV_per_atom": 5, "magnetic_order": "antiferromagnetic"}, "notes_on_the_results": {"notes": ["By Löwdin's projections, Co's d orbitals hold 7.61 electrons, and dxy + dx²−y² − (dxz + dyz)/2 − dz² is −0.15, with z along the axis of Vzz. These counts move charge from anions to cations, so they compare only between sites with like neighbours, and to about 0.03 electron. A positive imbalance makes Vzz more positive, but uneven p orbitals, which aren't counted, often outweigh it.", "Where the asymmetry is near 1, Vzz's sign and axis say little.", "The remaining notes are on the crystal's structure and ground state.", "In its magnetic order, a distortion strains the crystal by up to 1.2% and shifts atoms by up to 0.08 Å, which is averaged out in the structure that is given."]}, "run_times": {"this_property": ["r²SCAN single point with electric field gradients (24 atoms, 72 k-points, spin-polarised): 1.8 min on 16 vCPUs (Intel Xeon).", "r²SCAN single point (24 atoms, 72 k-points, spin-polarised): 3.2 min on 16 vCPUs (Intel Xeon).", "Together these used 80 vCPU-minutes."]}}